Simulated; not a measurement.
{"formula": "Cu2GaAlO4", "space_group": "P-3m1", "property": "relaxed structure and formation energy", "method": {"name": "r²SCAN", "program": "dft", "known_error": "On oxides and halides in our tests, it missed measured formation enthalpies by 0.07 eV per atom and volumes by 1% on average. Its competing phases and elements may have used any of our builds. Put on one zero, their energies agreed within 0.13 meV per atom in nine of ten, but about one magnetic run in fifty ended in another state."}, "notes": ["A learned potential took the relaxation's first steps, and DFT finished it. No distortion of lower symmetry was looked for, except any that an order of spins or orbitals brings, so the crystal may be unstable against one.", "The hull is built from a list of measured and predicted phases of these elements, in the same method. Most of those were relaxed by a learned potential and then loosely by DFT, which in a few left the potential's cell as it was.", "In our tests the cohesive energies of 22 transition metals missed by 0.4 eV per atom on average, and a compound carries its elements' errors in proportion.", "A label such as O1 counts that element's sites, in the structure's order.", "The formation energy is relative to fcc Cu, α-Ga, fcc Al and O₂ molecules.", "Our list of phases has no other structure of this formula, so none was compared.", "r²SCAN binds monovalent Cu in oxides too weakly against divalent Cu and the metal, by about 0.1 eV for each Cu atom in our test against measurement. So it makes Cu₂O unstable against CuO and Cu, though the real one is stable.", "r²SCAN puts Cu's and Ag's filled d levels too high, so such a compound's gap is typically 0.8 to 1.5 eV too narrow, and can close."], "structure": {"cell": {"a": 2.905, "c": 11.375}, "sites": [["Cu", "2d", "1/3", "2/3", 0.2534], ["Ga", "1a", 0, 0, 0], ["Al", "1b", 0, 0, 0.5], ["O", "2d", "1/3", "2/3", 0.0905], ["O", "2d", "1/3", "2/3", 0.4167]], "relaxed_in": "r²SCAN", "before_relaxation": {"source": "a calculated one from the Open Quantum Materials Database", "space_group": "P-3m1", "cell": {"a": 2.922, "c": 11.399}, "sites": [["Cu", "2d", "1/3", "2/3", 0.2536], ["Ga", "1a", 0, 0, 0], ["Al", "1b", 0, 0, 0.5], ["O", "2d", "1/3", "2/3", 0.0914], ["O", "2d", "1/3", "2/3", 0.4163]]}}, "values": {"formation_energy_eV_per_atom": -1.889, "energy_above_hull_meV_per_atom": 10, "cohesive_energy_eV_per_atom": 5.09, "band_gap_eV": 1.72, "gap_is_direct": false, "least_direct_gap_eV": 2.65, "density_g_per_cm3": 5.75, "volume_Å3_per_atom": 10.39, "magnetic_order": "none", "dimensions_of_bonding": 3, "is_polar": false, "nearest_neighbours_Å": {"Cu–O": 1.85, "Al–O": 1.93, "Ga–O": 1.97}, "neighbours": {"Cu": "2 O at 1.85 and 1.86 Å (180° apart) and 6 Cu at 2.90 Å", "Ga": "6 O at 1.97 Å [GaO₆ octahedron, angles 85 to 95°]", "Al": "6 O at 1.93 Å [AlO₆ octahedron, angles 82 to 98°]", "O1": "1 Cu at 1.85 Å and 3 Ga at 1.97 Å", "O2": "1 Cu at 1.86 Å and 3 Al at 1.93 Å"}, "shortest_distances_of_other_pairs_Å": {"Ga–Ga": 2.9, "Al–Al": 2.9, "Cu–Al": 3.27, "Cu–Ga": 3.33}, "lowest_mixture_of_other_formulas": [{"formula": "CuAlO2", "space_group": "P6_3/mmc", "share_of_atoms": 0.5, "formation_energy_eV_per_atom": -2.288, "structure_is_from": "the Materials Project"}, {"formula": "CuGaO2", "space_group": "R-3m", "share_of_atoms": 0.5, "formation_energy_eV_per_atom": -1.509, "structure_is_from": "the Materials Project"}], "energy_above_that_mixture_meV_per_atom": 10}, "measured": ["Measured on CuAl0.5Ga0.5O2 (alloy, R-3m): band gap 2.84 eV (optical absorption)."], "notes_on_the_results": {"notes": ["Through its 6 O, Ga shares edges with 6 Ga. Through its 6 O, Al shares edges with 6 Al. That count leaves out Cu.", "The relaxed crystal is itself among the listed phases, one from OQMD.", "No moments survive from a start with parallel spins.", "The band gap is indirect, from H to Γ. The least direct gap lies at Γ."]}, "run_times": {"relaxation_and_ground_state": ["The learned potential PET-MAD, first guess at the structure, which DFT may not use (8 atoms): 13 s on 4 vCPUs (Intel Xeon).", "r²SCAN single point, 2 runs (8 atoms): 5 s (676 k-points) and 7 s (128 k-points, spin-polarised) on 4 vCPUs.", "r²SCAN relaxation (8 atoms, 128 k-points, 5 steps): 4 s on 4 vCPUs (Intel Xeon 6975P-C).", "r²SCAN single point with band energies, 3 runs (8 atoms, 128 k-points): from 4 s (bands at 42 k-points) to 8 s (bands at 96 k-points) on 4 vCPUs, summing to 17 s.", "Together these used 3.1 vCPU-minutes."]}}